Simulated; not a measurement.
{"formula": "Hf2Zn3In3", "space_group": "Pmmm", "property": "plasma frequency and Fermi velocity", "method": {"name": "r²SCAN", "program": "The DFT code and BoltzTraP2 26.3.1", "known_error": "In our tests on 28 metals, its plasma frequencies missed the measured ones by 13% in the median and were mostly too high, most of all in the magnets Fe and FeSn, at 1.7 and 2.6 times the measured."}, "notes": ["BoltzTraP2 interpolated the bands from 616 irreducible k-points. The sums over the Fermi surface are at 300 K, without spin–orbit coupling. The plasma frequency is Drude's, unscreened. All electrons are taken to have one mean free path λ, which isn't calculated. Correlations that make electrons heavier are left out."], "values": {"plasma_frequency_eV": 5.2, "rms_fermi_velocity_1e5_m_per_s": 8.62, "resistivity_times_mean_free_path_1e-16_ohm_m2": 16.5, "lowest_plasma_frequency_eV": 4.86, "highest_plasma_frequency_eV": 5.44, "resistivity_times_mean_free_path_along_best_axis_1e-16_ohm_m2": 14.5, "resistivity_times_mean_free_path_along_worst_axis_1e-16_ohm_m2": 20.3}, "structure": {"cell": {"a": 4.188, "b": 4.231, "c": 8.447}, "sites": [["Hf", "2q", 0, 0, 0.2443], ["Zn", "1b", 0.5, 0, 0], ["Zn", "2t", 0.5, 0.5, 0.2363], ["In", "1d", 0.5, 0, 0.5], ["In", "1e", 0, 0.5, 0], ["In", "1g", 0, 0.5, 0.5]], "relaxed_in": "r²SCAN", "starting_structure": "a calculated one from the Alexandria database"}, "ground_state": {"method": "r²SCAN", "program": "dft", "energy_above_hull_meV_per_atom": 11, "magnetic_order": "none"}, "notes_on_the_results": {"notes": ["The plasma frequency is 5.44 eV along a, 5.28 along b and 4.86 along c, with a root mean square of 5.20. On their own k-mesh, these sums have 0.26 states per eV and atom at the Fermi level.", "The resistivity times λ is 14.5 × 10⁻¹⁶ Ω m² along a, 15.8 along b and 20.3 along c, with a harmonic mean of 16.5."]}, "run_times": {"this_property": ["r²SCAN single point with band energies (8 atoms, 294 k-points, bands at 100 k-points): 20 s on 4 vCPUs (AMD EPYC).", "r²SCAN single point with band energies, 4 runs (8 atoms, 294 k-points): from 10 s (bands at 245 k-points) to 16 s (bands at 320 k-points) on 16 vCPUs (AMD EPYC), summing to 52 s.", "BoltzTraP2, band interpolation and Boltzmann transport, 3 runs (8 atoms, 5 bands): from 10 s (100 irreducible k-points) to 12 s (616 irreducible k-points) on 4 vCPUs (AMD EPYC), summing to 34 s.", "Together these used 17 vCPU-minutes."]}}